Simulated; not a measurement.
{"material": "amorphous SiO₂/largely crystalline HfO₂ with an oxide layer of 75% Be and 25% Sc", "family": "dipole layers between amorphous silica and largely crystalline hafnia", "design": {"dopant": "Sc", "codopant": "Be", "share": 75}, "added_cations_1e14_per_cm2": {"Be": 5.44, "Sc": 1.81}, "method": "Learned potentials made this structure. NEP89 quenched the two films, and PET-MAD relaxed them, and then, with every mass set to 25 u, melted the middle of the stack at 5000 K, held it at 3200 K for 4.5 ps, cooled it to 1400 K in 9 ps and then to 100 K, and relaxed it. r²SCAN at 500 eV (PAW, Γ point, dipole correction) then relaxed it for up to 12 steps, towards 0.12 eV/Å. Atoms tagged 0 stayed where the potentials put them, and those tagged 2 moved as one body. The undoped stacks' and crystalline oxides' values were calculated beforehand in the DFT code, with the same PAW files. A threshold shift is the vacuum step of a blank, which is the same stack with a layer of HfO₂, less this stack's.", "check_against_measurements": "This method missed its check: for six elements, differences between mean shifts were 0.32 V off, where 0.25 was allowed and predicting no change gives 0.44. That supports a large change's direction, and not its size. The other quantities are unchecked. No measured shift was compared for Be. Measured with Sc alone, in other stacks: −0.05 V for a whole film of its oxide, with fixed charge taken out (Adachi et al., ECS Transactions 11(4), 157, 2007).", "limits": "There is no silicon channel, gate metal or fixed charge, and the layer was put at the interface by hand. The potentials have no explicit long-range electrostatics. PET-MAD's energies favour large dipoles more than r²SCAN's do, so it probably exaggerates differences between layers. The slab's free faces can set its gap. The melt's height is fixed by an assumed volume for each oxide, which the added thickness mostly repeats.", "note": "This is one small glass. Its step scatters from glass to glass by 0.6 to 1.2 V, depending on the layer, so only the mean of many is a prediction. A state's shares are as the DFT code divides it among the atoms, and another division would give other shares.", "zero_of_the_shifts": "The blank only adds HfO₂ to HfO₂, which should shift nothing, yet its vacuum step lies 0.26 ± 0.05 V from that of the stack with no layer, for an unknown cause. So the zero of these shifts is unsure by about that much, and those from the blank were mostly more negative than the measured ones.", "threshold_shift_of_all_cells_V": {"mean": 0.051, "standard_error": 0.065, "cells": 128, "mean_from_the_stack_with_no_layer": 0.316}, "r2SCAN": {"vacuum_step_hafnia_less_silica_eV": -0.983, "slab_gap_eV": 4.23, "highest_filled_state_shares": {"O": 0.95, "Si": 0.0, "Hf": 0.05, "Sc": 0.0, "Be": 0.0}, "lowest_empty_state_shares": {"O": 0.32, "Si": 0.01, "Hf": 0.18, "Sc": 0.47, "Be": 0.02}, "threshold_shift_V": -0.913, "largest_force_left_eV_per_angstrom": 0.108, "dopants": {"Be": {"effective_coordination_number": 2.81, "oxygen_bond_angstrom": 1.541, "share_of_its_oxygens_on_Si": 0.59, "share_of_its_oxygens_on_Hf": 0.53}, "Sc": {"effective_coordination_number": 3.98, "oxygen_bond_angstrom": 2.018, "share_of_its_oxygens_on_Si": 0.67, "share_of_its_oxygens_on_Hf": 0.56}}, "Si_O_Si_bridges": 37, "oxygens_on_one_Si": 22, "O_O_bonds": 0}, "structure_from_the_learned_potentials": {"cell_angstrom": [10.5, 10.5, 28.0], "elements": "O O O O Si Si O Si Si Si Si O O Si O O O O Si O O O Si O O O Si Si O Si Si Si Si O O O O Si O O O Si O Si O O O O Si O O O O O O Si Si O Si O O O O O Si O O O O Si O O Hf O O O O O O O O O O O O O O Hf O Hf O Hf O O Hf O O O O O Hf Hf O Hf O O O O O Hf O Hf Hf Hf O Hf O Hf O Hf O O O O O O Hf Hf Hf O Hf O O O Hf Hf Hf O O O O Hf Hf O O O Sc Be O O Be Be O Be O O O O Be Sc Be", "tags": "11100110101111110100100100100100010101110111101110000011010011101010010111211112112221122211221212112121222222211222121212121112221211212112111211111111111111111", "positions_angstrom": [[8.453, 9.83, 11.86], [1.039, 6.761, 10.186], [2.473, 7.507, 13.061], [1.158, 9.436, 7.325], [10.282, 9.322, 8.132], [5.308, 6.296, 14.988], [1.02, 10.01, 12.002], [3.871, 9.848, 6.64], [2.795, 4.031, 12.046], [7.702, 5.45, 6.591], [3.494, 0.351, 9.478], [4.272, 7.261, 10.975], [3.705, 5.283, 12.334], [7.03, 9.525, 18.018], [6.113, 1.245, 11.353], [1.506, 4.299, 11.141], [6.388, 6.367, 6.392], [6.211, 3.67, 12.247], [8.786, 3.986, 8.984], [4.925, 8.612, 6.47], [10.225, 4.574, 9.31], [4.45, 1.598, 8.961], [5.206, 7.167, 7.153], [8.067, 9.866, 19.205], [5.641, 7.363, 8.718], [8.546, 9.056, 5.552], [5.216, 2.381, 12.121], [4.771, 2.083, 7.448], [7.656, 3.997, 5.857], [1.112, 5.216, 9.846], [1.164, 9.407, 5.714], [3.706, 4.853, 8.048], [9.131, 0.048, 5.955], [4.751, 5.041, 9.324], [3.899, 6.18, 7.112], [8.414, 5.187, 12.456], [9.299, 10.493, 7.584], [7.966, 6.59, 11.64], [3.765, 2.85, 11.485], [1.396, 6.007, 15.151], [9.624, 7.906, 7.671], [7.804, 3.746, 12.022], [2.283, 10.49, 14.253], [7.41, 9.101, 12.868], [4.025, 10.246, 10.822], [0.422, 7.996, 5.306], [1.919, 0.734, 9.736], [6.616, 6.161, 10.885], [5.285, 6.449, 10.002], [3.931, 3.467, 7.216], [6.352, 2.299, 7.316], [4.395, 0.877, 6.405], [0.125, 0.099, 5.248], [2.744, 9.601, 5.455], [7.974, 10.123, 16.873], [0.672, 0.159, 10.567], [9.46, 7.758, 6.035], [8.103, 3.446, 10.408], [7.792, 2.586, 6.662], [8.871, 6.288, 5.815], [8.504, 2.532, 12.868], [10.129, 4.244, 14.371], [6.842, 5.722, 15.105], [8.246, 1.367, 5.672], [0.916, 9.949, 13.61], [8.867, 2.793, 7.873], [10.022, 1.242, 10.522], [2.251, 5.004, 8.747], [7.91, 5.144, 8.197], [3.836, 6.893, 12.506], [3.472, 9.816, 8.228], [0.066, 9.27, 9.737], [9.751, 2.289, 14.826], [9.016, 7.174, 10.647], [1.445, 9.531, 22.749], [7.658, 9.673, 14.342], [0.039, 10.16, 16.757], [8.332, 5.745, 18.986], [8.54, 4.762, 16.648], [6.688, 6.033, 22.752], [5.511, 10.045, 17.945], [0.46, 8.506, 14.307], [1.76, 7.781, 20.932], [9.503, 9.536, 22.699], [9.499, 6.04, 22.707], [0.649, 4.502, 17.661], [3.017, 2.632, 19.128], [5.54, 0.784, 22.321], [4.29, 4.291, 20.739], [8.132, 6.037, 21.23], [3.14, 4.44, 17.205], [4.484, 7.66, 18.311], [4.29, 0.784, 20.734], [7.015, 4.286, 20.936], [7.293, 6.277, 17.264], [7.014, 0.785, 20.936], [2.88, 7.9, 16.983], [4.246, 6.043, 22.697], [5.637, 5.699, 18.334], [5.321, 7.199, 16.357], [5.544, 4.285, 22.324], [4.225, 0.905, 18.636], [7.014, 7.785, 20.939], [4.516, 4.152, 18.746], [1.763, 0.784, 20.932], [9.542, 0.785, 20.746], [9.502, 2.535, 22.701], [6.689, 9.535, 22.752], [1.76, 4.287, 20.926], [2.878, 9.533, 21.216], [4.247, 9.536, 22.689], [1.794, 2.699, 17.421], [2.97, 1.826, 14.394], [0.297, 0.783, 22.327], [9.541, 4.287, 20.747], [5.539, 7.784, 22.325], [6.711, 7.974, 18.258], [0.298, 4.284, 22.328], [10.149, 0.387, 14.119], [0.295, 7.782, 22.33], [3.263, 9.378, 19.096], [1.444, 6.03, 22.75], [0.312, 9.657, 19.224], [1.444, 2.537, 22.743], [1.156, 2.367, 15.496], [3.747, 2.458, 16.037], [9.192, 9.263, 15.489], [2.88, 6.035, 21.219], [8.13, 9.535, 21.228], [4.247, 2.536, 22.688], [9.293, 4.007, 18.396], [6.688, 2.535, 22.748], [5.443, 2.486, 18.387], [8.755, 7.383, 16.014], [8.132, 2.535, 21.227], [1.629, 9.389, 17.742], [2.879, 2.536, 21.214], [4.739, 1.777, 13.532], [9.125, 2.074, 16.603], [9.542, 7.782, 20.746], [0.57, 7.415, 18.2], [1.783, 6.134, 17.283], [9.451, 0.759, 18.386], [4.289, 7.783, 20.736], [8.29, 2.415, 19.095], [7.867, 7.498, 12.991], [8.766, 5.729, 14.76], [5.346, 10.301, 11.483], [3.133, 6.188, 18.995], [2.161, 3.588, 13.526], [3.928, 3.976, 15.944], [1.538, 7.295, 14.204], [2.553, 0.702, 17.465], [10.461, 8.151, 19.448], [4.376, 5.007, 15.035], [5.004, 7.105, 13.631], [0.333, 2.185, 18.625], [5.956, 9.212, 12.272], [1.129, 4.596, 14.415], [8.27, 1.122, 11.323], [10.376, 7.656, 10.314]]}, "structure_after_r2SCAN": {"cell_angstrom": [10.5, 10.5, 28.0], "elements": "O O O O Si Si O Si Si Si Si O O Si O O O O Si O O O Si O O O Si Si O Si Si Si Si O O O O Si O O O Si O Si O O O O Si O O O O O O Si Si O Si O O O O O Si O O O O Si O O Hf O O O O O O O O O O O O O O Hf O Hf O Hf O O Hf O O O O O Hf Hf O Hf O O O O O Hf O Hf Hf Hf O Hf O Hf O Hf O O O O O O Hf Hf Hf O Hf O O O Hf Hf Hf O O O O Hf Hf O O O Sc Be O O Be Be O Be O O O O Be Sc Be", "tags": "11100110101111110100100100100100010101110111101110000011010011101010010111211112112221122211221212112121222222211222121212121112221211212112111211111111111111111", "positions_angstrom": [[8.459, 9.846, 11.852], [1.029, 6.742, 10.221], [2.515, 7.52, 13.073], [1.158, 9.436, 7.325], [10.282, 9.322, 8.132], [5.345, 6.253, 14.972], [1.022, 9.998, 11.995], [3.871, 9.848, 6.64], [2.806, 4.017, 12.037], [7.702, 5.45, 6.591], [3.503, 0.347, 9.48], [4.288, 7.259, 10.97], [3.695, 5.283, 12.311], [7.042, 9.578, 17.992], [6.122, 1.254, 11.366], [1.513, 4.269, 11.133], [6.388, 6.367, 6.392], [6.226, 3.69, 12.253], [8.786, 3.986, 8.984], [4.925, 8.612, 6.47], [10.227, 4.566, 9.309], [4.45, 1.598, 8.961], [5.206, 7.167, 7.153], [8.066, 9.903, 19.194], [5.641, 7.363, 8.718], [8.546, 9.056, 5.552], [5.234, 2.4, 12.126], [4.771, 2.083, 7.448], [7.656, 3.997, 5.857], [1.114, 5.204, 9.854], [1.164, 9.407, 5.714], [3.706, 4.853, 8.048], [9.131, 0.048, 5.955], [4.758, 5.04, 9.318], [3.899, 6.18, 7.112], [8.436, 5.203, 12.438], [9.299, 10.493, 7.584], [7.973, 6.604, 11.632], [3.792, 2.856, 11.469], [1.427, 6.013, 15.134], [9.624, 7.906, 7.671], [7.818, 3.764, 12.018], [2.309, 10.5, 14.233], [7.423, 9.117, 12.868], [4.047, 10.245, 10.82], [0.422, 7.996, 5.306], [1.931, 0.727, 9.742], [6.625, 6.156, 10.88], [5.295, 6.445, 9.999], [3.931, 3.467, 7.216], [6.352, 2.299, 7.316], [4.395, 0.877, 6.405], [0.125, 0.099, 5.248], [2.744, 9.601, 5.455], [7.992, 10.172, 16.852], [0.68, 0.149, 10.562], [9.46, 7.758, 6.035], [8.102, 3.453, 10.402], [7.792, 2.586, 6.662], [8.871, 6.288, 5.815], [8.518, 2.547, 12.856], [10.166, 4.253, 14.362], [6.894, 5.735, 15.118], [8.246, 1.367, 5.672], [0.94, 9.951, 13.604], [8.867, 2.793, 7.873], [10.037, 1.24, 10.513], [2.251, 5.004, 8.747], [7.91, 5.144, 8.197], [3.86, 6.886, 12.501], [3.472, 9.816, 8.228], [0.074, 9.266, 9.734], [9.782, 2.302, 14.814], [9.007, 7.206, 10.631], [1.468, 9.569, 22.74], [7.682, 9.687, 14.339], [0.068, 10.178, 16.748], [8.36, 5.783, 18.976], [8.6, 4.798, 16.645], [6.711, 6.07, 22.743], [5.525, 10.102, 17.923], [0.49, 8.512, 14.303], [1.783, 7.818, 20.924], [9.526, 9.574, 22.691], [9.522, 6.078, 22.698], [0.682, 4.534, 17.667], [3.032, 2.681, 19.114], [5.563, 0.821, 22.312], [4.313, 4.328, 20.73], [8.155, 6.074, 21.221], [3.17, 4.481, 17.171], [4.502, 7.69, 18.284], [4.313, 0.821, 20.725], [7.039, 4.323, 20.927], [7.324, 6.302, 17.262], [7.038, 0.822, 20.927], [2.89, 7.933, 16.967], [4.269, 6.081, 22.688], [5.675, 5.747, 18.37], [5.294, 7.158, 16.337], [5.567, 4.322, 22.315], [4.241, 0.952, 18.621], [7.037, 7.822, 20.93], [4.541, 4.201, 18.738], [1.786, 0.821, 20.923], [9.565, 0.822, 20.737], [9.525, 2.572, 22.692], [6.712, 9.572, 22.743], [1.784, 4.325, 20.918], [2.901, 9.57, 21.207], [4.27, 9.573, 22.68], [1.811, 2.732, 17.418], [2.998, 1.829, 14.418], [0.32, 0.82, 22.318], [9.564, 4.325, 20.738], [5.563, 7.822, 22.316], [6.72, 8.024, 18.202], [0.321, 4.321, 22.319], [10.183, 0.398, 14.113], [0.318, 7.819, 22.322], [3.286, 9.408, 19.09], [1.467, 6.067, 22.741], [0.319, 9.685, 19.226], [1.468, 2.574, 22.734], [1.19, 2.393, 15.493], [3.768, 2.446, 16.071], [9.217, 9.288, 15.488], [2.904, 6.072, 21.21], [8.153, 9.572, 21.219], [4.27, 2.573, 22.679], [9.33, 4.037, 18.398], [6.712, 2.572, 22.739], [5.461, 2.535, 18.408], [8.79, 7.414, 16.014], [8.155, 2.572, 21.218], [1.645, 9.415, 17.751], [2.902, 2.574, 21.205], [4.758, 1.801, 13.539], [9.163, 2.111, 16.583], [9.566, 7.819, 20.737], [0.604, 7.431, 18.23], [1.809, 6.163, 17.286], [9.47, 0.791, 18.388], [4.312, 7.821, 20.727], [8.315, 2.451, 19.084], [7.882, 7.516, 12.978], [8.827, 5.741, 14.787], [5.35, 10.324, 11.508], [3.156, 6.214, 18.981], [2.187, 3.578, 13.521], [3.967, 3.962, 15.946], [1.574, 7.308, 14.209], [2.55, 0.728, 17.486], [10.478, 8.18, 19.449], [4.467, 4.924, 14.991], [5.05, 7.054, 13.606], [0.345, 2.221, 18.615], [5.964, 9.231, 12.288], [1.162, 4.604, 14.403], [8.281, 1.132, 11.31], [10.375, 7.657, 10.301]]}, "run_times": ["melt and quench of 2 cells with the learned potential PET-MAD, 64 runs (161 atoms): 1,920 to 4,810 s each on 4 vCPUs (AMD EPYC, Intel Xeon).", "r²SCAN relaxation, 128 runs (161 atoms): 111 to 1,269 s each on 16 vCPUs (AMD EPYC, Intel Xeon).", "HSE06 single point, 4 runs (161 atoms): 605 to 812 s each on 16 vCPUs (AMD EPYC, Intel Xeon)."]}